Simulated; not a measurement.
{"formula": "Sc3PtAuIn3", "space_group": "P-6", "property": "Mössbauer parameters", "of": {"nucleus": "197Au"}, "method": {"name": "r²SCAN", "program": "dft", "known_error": "Those of linear gold(I) were 11 to 38% too small, and those of square-planar gold(III) up to 1.9 mm/s off, most of all where the measured one is near zero."}, "notes": ["Spin–orbit coupling is left out, which can move the gradients at and beside Pt, Au and In. In our tests it moved some heavy elements' by next to nothing, and Bi's in Bi₂Se₃ by over half.", "The line was fitted to shifts from −1.47 to +2.45 mm/s, so one outside that range may be further off."], "structure": {"cell": {"a": 7.512, "c": 3.387}, "sites": [["Sc", "3j", 0.0761, 0.3188, 0], ["Pt", "1b", 0, 0, 0.5], ["Au", "1d", "1/3", "2/3", 0.5], ["In", "3k", 0.4342, 0.3361, 0.5]], "relaxed_in": "r²SCAN", "starting_structure": "a calculated one from the Open Quantum Materials Database"}, "values": {"sites": {"Au": {"isomer_shift_mm_per_s": null, "quadrupole_splitting_mm_per_s": 1.4, "Vzz_1e21_V_per_m2": 13.2, "asymmetry": 0, "Vzz_axis": "along c"}}}, "ground_state": {"method": "r²SCAN", "program": "dft", "energy_above_hull_meV_per_atom": 0, "magnetic_order": "none"}, "notes_on_the_results": {"notes": ["The parameters are for atoms at rest. Velocities are for the γ ray of 77.3 keV. The splitting has the sign of eQVzz, for the ground level's tabulated quadrupole moment Q of +547 mb (Stone, IAEA, INDC(NDS)-0833, 2021).", "At Au the isomer shift comes out as +5.67 mm/s.", "By Löwdin's projections in the DFT code, Au's d orbitals hold 9.58 electrons, and dxy + dx²−y² − (dxz + dyz)/2 − dz² is −0.04, with z along the axis of Vzz. These counts move charge from anions to cations, so they compare only between sites with like neighbours, and to about 0.03 electron. A positive imbalance makes Vzz more positive, but uneven p orbitals, which aren't counted, often outweigh it.", "The isomer shift is against a source in Pt, from the density at the nucleus by a straight line that is fitted to the measured shifts of 12 sites. It misses those by nearly a fifth of their range, so the shift isn't given as a value."]}, "run_times": {"this_property": ["r²SCAN single point with electric field gradients (8 atoms, 2,904 k-points): 72 s on 4 vCPUs (Intel Xeon).", "r²SCAN single point with electric field gradients on a coarser k-mesh as a check (8 atoms, 1,425 k-points): 59 s on 4 vCPUs (Intel Xeon).", "r²SCAN single point (8 atoms, 735 k-points): 39 s on 4 vCPUs (AMD EPYC).", "Together these used 11 vCPU-minutes."]}}